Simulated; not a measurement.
{"formula": "Ba2Cu5F14", "space_group": "C2/c", "property": "shifts of the vibrations at Γ with pressure", "method": {"name": "harmonic modes at Γ, from force constants by displacements in r²SCAN, in cells with 2% less and more volume, with the shape and atoms relaxed, in the same magnetic order", "program": "The DFT code, with our own scripts for the modes and their slopes", "known_error": "We haven't tested a magnet's slopes against measurement, but in 14 insulators without moments, half of 62 measured slopes, all under 10 cm⁻¹ per GPa, were met within 0.4."}, "notes": ["A Grüneisen parameter is −d ln ν/d ln V, and a slope is that times the frequency over the bulk modulus, both at zero pressure and 0 K.", "A line whose frequency is imaginary or zero is given no shift.", "Under 50 cm⁻¹ neither a Grüneisen parameter nor a slope counts as a value, since a small error in the forces can change them much.", "In our tests, two codes' Grüneisen parameters differed by up to 0.15 for lines above 170 cm⁻¹, and mostly by up to 0.4 for those from 90 to 150, and none under 90 was compared. For a line near 90 cm⁻¹ that pressure softens fast, they were −5.9 and −4.4.", "Polar modes are taken at their transverse frequencies.", "The cell's angles change too, so the axes' changes needn't add up to the volume's.", "A negative frequency is an imaginary one.", "Wavevectors q are in the reciprocal axes of the conventional cell.", "The remaining notes are on the crystal's structure and ground state.", "r²SCAN can choose the wrong magnetic order, or give one to a crystal that really has none."], "caution": "Some of these results are doubtful; see the notes after them.", "structure": {"cell": {"a": 18.123, "b": 6.637, "c": 10.358, "beta": 117.19}, "sites": [["Ba", "8f", 0.1628, 0.1165, 0.1299], ["Cu", "4e", 0, 0.1471, 0.25], ["Cu", "8f", 0.0353, 0.3592, 0.6399], ["Cu", "8f", 0.1751, 0.3808, 0.4921], ["F", "8f", 0.0314, 0.0742, 0.6412], ["F", "8f", 0.0364, 0.3526, 0.1327], ["F", "8f", 0.0769, 0.3711, 0.8883], ["F", "8f", 0.1094, 0.1482, 0.3955], ["F", "8f", 0.1409, 0.3407, 0.6408], ["F", "8f", 0.2223, 0.3654, 0.3633], ["F", "8f", 0.2506, 0.4211, 0.1059]], "relaxed_in": "r²SCAN", "starting_structure": "a measured one from the Crystallography Open Database"}, "values": {"highest_mode_slope_cm-1_per_GPa": 8.4, "highest_mode_gruneisen_parameter": 0.92, "least_gruneisen_parameter_of_modes_from_50_cm-1": 0.28, "modes": [{"frequency_cm-1": -13, "symmetry": "Bu", "allowed_in": "infrared", "gruneisen_parameter": null, "slope_cm-1_per_GPa": null, "kinetic_energy_and_motion": "F 78%, Cu 21%"}, {"frequency_cm-1": 27, "symmetry": "Bg", "allowed_in": "Raman", "gruneisen_parameter": null, "slope_cm-1_per_GPa": null, "kinetic_energy_and_motion": "F 69%, Cu 25%"}, {"frequency_cm-1": 45, "symmetry": "Au", "allowed_in": "infrared", "gruneisen_parameter": null, "slope_cm-1_per_GPa": null, "kinetic_energy_and_motion": "Ba 40%, F 33%, Cu 27%"}, {"frequency_cm-1": 48, "symmetry": "Bg", "allowed_in": "Raman", "gruneisen_parameter": null, "slope_cm-1_per_GPa": null, "kinetic_energy_and_motion": "Ba 65%, F 23%"}, {"frequency_cm-1": 59, "symmetry": "Ag", "allowed_in": "Raman", "gruneisen_parameter": 0.9, "slope_cm-1_per_GPa": 0.9, "kinetic_energy_and_motion": "Ba 69%, F 25%"}, {"frequency_cm-1": 71, "symmetry": "Bg", "allowed_in": "Raman", "gruneisen_parameter": 1.2, "slope_cm-1_per_GPa": 1.4, "kinetic_energy_and_motion": "Ba 52%, Cu 26%, F 22%"}, {"frequency_cm-1": 72, "symmetry": "Au", "allowed_in": "infrared", "gruneisen_parameter": 0.8, "slope_cm-1_per_GPa": 0.9, "kinetic_energy_and_motion": "Ba 66%, Cu 21%"}, {"frequency_cm-1": 74, "symmetry": "Ag", "allowed_in": "Raman", "gruneisen_parameter": 2.1, "slope_cm-1_per_GPa": 2.5, "kinetic_energy_and_motion": "Ba 63%, F 27%"}, {"frequency_cm-1": 74, "symmetry": "Bu", "allowed_in": "infrared", "gruneisen_parameter": 1.4, "slope_cm-1_per_GPa": 1.8, "kinetic_energy_and_motion": "Ba 41%, F 34%, Cu 26%"}, {"frequency_cm-1": 76, "symmetry": "Bu", "allowed_in": "infrared", "gruneisen_parameter": 0.9, "slope_cm-1_per_GPa": 1.1, "kinetic_energy_and_motion": "Ba 52%, F 34%"}, {"frequency_cm-1": 78, "symmetry": "Au", "allowed_in": "infrared", "gruneisen_parameter": 1.1, "slope_cm-1_per_GPa": 1.5, "kinetic_energy_and_motion": "Ba 48%, F 29%, Cu 23%"}, {"frequency_cm-1": 80, "symmetry": "Ag", "allowed_in": "Raman", "gruneisen_parameter": 2.2, "slope_cm-1_per_GPa": 2.9, "kinetic_energy_and_motion": "Ba 80%"}, {"frequency_cm-1": 86, "symmetry": "Ag", "allowed_in": "Raman", "gruneisen_parameter": 1.1, "slope_cm-1_per_GPa": 1.6, "kinetic_energy_and_motion": "Cu 61%, F 32%"}, {"frequency_cm-1": 86, "symmetry": "Bg", "allowed_in": "Raman", "gruneisen_parameter": 1.0, "slope_cm-1_per_GPa": 1.4, "kinetic_energy_and_motion": "Ba 53%, F 28%, Cu 19%"}, {"frequency_cm-1": 93, "symmetry": "Ag", "allowed_in": "Raman", "gruneisen_parameter": 1.2, "slope_cm-1_per_GPa": 1.8, "kinetic_energy_and_motion": "Cu 47%, F 31%, Ba 22%"}, {"frequency_cm-1": 99, "symmetry": "Bu", "allowed_in": "infrared", "gruneisen_parameter": 1.1, "slope_cm-1_per_GPa": 1.9, "kinetic_energy_and_motion": "Ba 50%, Cu 32%, F 18%"}, {"frequency_cm-1": 101, "symmetry": "Au", "allowed_in": "infrared", "gruneisen_parameter": 0.9, "slope_cm-1_per_GPa": 1.5, "kinetic_energy_and_motion": "Ba 51%, Cu 30%, F 18%"}, {"frequency_cm-1": 102, "symmetry": "Bg", "allowed_in": "Raman", "gruneisen_parameter": 1.3, "slope_cm-1_per_GPa": 2.2, "kinetic_energy_and_motion": "F 37%, Ba 32%, Cu 31%"}, {"frequency_cm-1": 105, "symmetry": "Ag", "allowed_in": "Raman", "gruneisen_parameter": 0.4, "slope_cm-1_per_GPa": 0.7, "kinetic_energy_and_motion": "F 54%, Cu 33%"}, {"frequency_cm-1": 106, "symmetry": "Bu", "allowed_in": "infrared", "gruneisen_parameter": 1.8, "slope_cm-1_per_GPa": 3.1, "kinetic_energy_and_motion": "F 49%, Ba 28%, Cu 23%"}, {"frequency_cm-1": 111, "symmetry": "Bg", "allowed_in": "Raman", "gruneisen_parameter": 2.4, "slope_cm-1_per_GPa": 4.5, "kinetic_energy_and_motion": "Cu 35%, F 34%, Ba 31%"}, {"frequency_cm-1": 111, "symmetry": "Au", "allowed_in": "infrared", "gruneisen_parameter": 1.7, "slope_cm-1_per_GPa": 3.2, "kinetic_energy_and_motion": "Cu 59%, F 39%"}, {"frequency_cm-1": 113, "symmetry": "Bg", "allowed_in": "Raman", "gruneisen_parameter": 1.5, "slope_cm-1_per_GPa": 2.8, "kinetic_energy_and_motion": "Cu 68%, F 24%"}, {"frequency_cm-1": 115, "symmetry": "Au", "allowed_in": "infrared", "gruneisen_parameter": 0.8, "slope_cm-1_per_GPa": 1.5, "kinetic_energy_and_motion": "Cu 44%, F 38%, Ba 18%"}, {"frequency_cm-1": 118, "symmetry": "Ag", "allowed_in": "Raman", "gruneisen_parameter": 0.9, "slope_cm-1_per_GPa": 1.8, "kinetic_energy_and_motion": "Cu 55%, F 41%"}, {"frequency_cm-1": 122, "symmetry": "Bu", "allowed_in": "infrared", "gruneisen_parameter": 0.8, "slope_cm-1_per_GPa": 1.7, "kinetic_energy_and_motion": "F 49%, Cu 34%, Ba 17%"}, {"frequency_cm-1": 128, "symmetry": "Bg", "allowed_in": "Raman", "gruneisen_parameter": 1.6, "slope_cm-1_per_GPa": 3.5, "kinetic_energy_and_motion": "F 68%, Cu 30%"}, {"frequency_cm-1": 130, "symmetry": "Au", "allowed_in": "infrared", "gruneisen_parameter": 1.1, "slope_cm-1_per_GPa": 2.4, "kinetic_energy_and_motion": "F 55%, Cu 44%"}, {"frequency_cm-1": 130, "symmetry": "Bu", "allowed_in": "infrared", "gruneisen_parameter": 1.3, "slope_cm-1_per_GPa": 2.8, "kinetic_energy_and_motion": "Cu 53%, F 47%"}, {"frequency_cm-1": 131, "symmetry": "Bg", "allowed_in": "Raman", "gruneisen_parameter": 1.1, "slope_cm-1_per_GPa": 2.4, "kinetic_energy_and_motion": "F 58%, Cu 40%"}, {"frequency_cm-1": 138, "symmetry": "Bg", "allowed_in": "Raman", "gruneisen_parameter": 1.2, "slope_cm-1_per_GPa": 2.9, "kinetic_energy_and_motion": "F 45%, Cu 43%"}, {"frequency_cm-1": 139, "symmetry": "Bu", "allowed_in": "infrared", "gruneisen_parameter": 1.4, "slope_cm-1_per_GPa": 3.4, "kinetic_energy_and_motion": "F 51%, Cu 45%"}, {"frequency_cm-1": 139, "symmetry": "Bu", "allowed_in": "infrared", "gruneisen_parameter": 1.4, "slope_cm-1_per_GPa": 3.3, "kinetic_energy_and_motion": "F 48%, Cu 35%, Ba 17%"}, {"frequency_cm-1": 139, "symmetry": "Ag", "allowed_in": "Raman", "gruneisen_parameter": 1.8, "slope_cm-1_per_GPa": 4.3, "kinetic_energy_and_motion": "F 58%, Cu 30%"}, {"frequency_cm-1": 146, "symmetry": "Au", "allowed_in": "infrared", "gruneisen_parameter": 1.2, "slope_cm-1_per_GPa": 3.0, "kinetic_energy_and_motion": "F 59%, Cu 36%"}, {"frequency_cm-1": 148, "symmetry": "Au", "allowed_in": "infrared", "gruneisen_parameter": 1.2, "slope_cm-1_per_GPa": 3.0, "kinetic_energy_and_motion": "F 73%, Cu 20%"}, {"frequency_cm-1": 152, "symmetry": "Ag", "allowed_in": "Raman", "gruneisen_parameter": 2.2, "slope_cm-1_per_GPa": 5.7, "kinetic_energy_and_motion": "Cu 65%, F 27%"}, {"frequency_cm-1": 152, "symmetry": "Bu", "allowed_in": "infrared", "gruneisen_parameter": 1.1, "slope_cm-1_per_GPa": 2.8, "kinetic_energy_and_motion": "Cu 48%, F 46%"}, {"frequency_cm-1": 154, "symmetry": "Bg", "allowed_in": "Raman", "gruneisen_parameter": 1.1, "slope_cm-1_per_GPa": 2.9, "kinetic_energy_and_motion": "F 51%, Cu 39%"}, {"frequency_cm-1": 155, "symmetry": "Ag", "allowed_in": "Raman", "gruneisen_parameter": 1.7, "slope_cm-1_per_GPa": 4.5, "kinetic_energy_and_motion": "F 49%, Cu 48%"}, {"frequency_cm-1": 158, "symmetry": "Au", "allowed_in": "infrared", "gruneisen_parameter": 1.6, "slope_cm-1_per_GPa": 4.3, "kinetic_energy_and_motion": "F 73%, Cu 16%"}, {"frequency_cm-1": 158, "symmetry": "Bg", "allowed_in": "Raman", "gruneisen_parameter": 0.9, "slope_cm-1_per_GPa": 2.4, "kinetic_energy_and_motion": "F 62%, Cu 36%"}, {"frequency_cm-1": 164, "symmetry": "Bu", "allowed_in": "infrared", "gruneisen_parameter": 0.7, "slope_cm-1_per_GPa": 1.9, "kinetic_energy_and_motion": "F 59%, Cu 38%"}, {"frequency_cm-1": 166, "symmetry": "Ag", "allowed_in": "Raman", "gruneisen_parameter": 0.8, "slope_cm-1_per_GPa": 2.2, "kinetic_energy_and_motion": "F 58%, Cu 35%"}, {"frequency_cm-1": 166, "symmetry": "Bg", "allowed_in": "Raman", "gruneisen_parameter": 2.0, "slope_cm-1_per_GPa": 5.6, "kinetic_energy_and_motion": "F 48%, Cu 43%"}, {"frequency_cm-1": 168, "symmetry": "Bu", "allowed_in": "infrared", "gruneisen_parameter": 1.9, "slope_cm-1_per_GPa": 5.4, "kinetic_energy_and_motion": "F 79%, Cu 20%"}, {"frequency_cm-1": 169, "symmetry": "Au", "allowed_in": "infrared", "gruneisen_parameter": 1.5, "slope_cm-1_per_GPa": 4.3, "kinetic_energy_and_motion": "F 50%, Cu 48%"}, {"frequency_cm-1": 169, "symmetry": "Ag", "allowed_in": "Raman", "gruneisen_parameter": 1.1, "slope_cm-1_per_GPa": 3.1, "kinetic_energy_and_motion": "F 74%, Cu 23%"}, {"frequency_cm-1": 173, "symmetry": "Au", "allowed_in": "infrared", "gruneisen_parameter": 1.11, "slope_cm-1_per_GPa": 3.2, "kinetic_energy_and_motion": "F 62%, Cu 32%"}, {"frequency_cm-1": 183, "symmetry": "Ag", "allowed_in": "Raman", "gruneisen_parameter": 0.97, "slope_cm-1_per_GPa": 3.0, "kinetic_energy_and_motion": "F 86%"}, {"frequency_cm-1": 183, "symmetry": "Bu", "allowed_in": "infrared", "gruneisen_parameter": 1.6, "slope_cm-1_per_GPa": 4.9, "kinetic_energy_and_motion": "F 80%, Cu 15%"}, {"frequency_cm-1": 183, "symmetry": "Bg", "allowed_in": "Raman", "gruneisen_parameter": 0.93, "slope_cm-1_per_GPa": 2.8, "kinetic_energy_and_motion": "F 71%, Cu 29%"}, {"frequency_cm-1": 188, "symmetry": "Au", "allowed_in": "infrared", "gruneisen_parameter": 0.98, "slope_cm-1_per_GPa": 3.1, "kinetic_energy_and_motion": "F 87%"}, {"frequency_cm-1": 192, "symmetry": "Bg", "allowed_in": "Raman", "gruneisen_parameter": 0.75, "slope_cm-1_per_GPa": 2.4, "kinetic_energy_and_motion": "F 71%, Cu 25%"}, {"frequency_cm-1": 196, "symmetry": "Ag", "allowed_in": "Raman", "gruneisen_parameter": 1.12, "slope_cm-1_per_GPa": 3.7, "kinetic_energy_and_motion": "F 87%"}, {"frequency_cm-1": 202, "symmetry": "Bg", "allowed_in": "Raman", "gruneisen_parameter": 2.43, "slope_cm-1_per_GPa": 8.2, "kinetic_energy_and_motion": "F 88%"}, {"frequency_cm-1": 202, "symmetry": "Bu", "allowed_in": "infrared", "gruneisen_parameter": 1.39, "slope_cm-1_per_GPa": 4.7, "kinetic_energy_and_motion": "F 77%, Cu 21%"}, {"frequency_cm-1": 206, "symmetry": "Ag", "allowed_in": "Raman", "gruneisen_parameter": 1.83, "slope_cm-1_per_GPa": 6.3, "kinetic_energy_and_motion": "F 94%"}, {"frequency_cm-1": 207, "symmetry": "Au", "allowed_in": "infrared", "gruneisen_parameter": 1.39, "slope_cm-1_per_GPa": 4.8, "kinetic_energy_and_motion": "F 90%"}, {"frequency_cm-1": 211, "symmetry": "Bu", "allowed_in": "infrared", "gruneisen_parameter": 0.79, "slope_cm-1_per_GPa": 2.8, "kinetic_energy_and_motion": "F 85%"}, {"frequency_cm-1": 220, "symmetry": "Bu", "allowed_in": "infrared", "gruneisen_parameter": 0.85, "slope_cm-1_per_GPa": 3.1, "kinetic_energy_and_motion": "F 71%, Cu 28%"}, {"frequency_cm-1": 221, "symmetry": "Au", "allowed_in": "infrared", "gruneisen_parameter": 0.81, "slope_cm-1_per_GPa": 3.0, "kinetic_energy_and_motion": "F 84%, Cu 16%"}, {"frequency_cm-1": 228, "symmetry": "Ag", "allowed_in": "Raman", "gruneisen_parameter": 0.62, "slope_cm-1_per_GPa": 2.4, "kinetic_energy_and_motion": "F 81%, Cu 18%"}, {"frequency_cm-1": 228, "symmetry": "Au", "allowed_in": "infrared", "gruneisen_parameter": 1.02, "slope_cm-1_per_GPa": 3.9, "kinetic_energy_and_motion": "F 83%, Cu 16%"}, {"frequency_cm-1": 229, "symmetry": "Ag", "allowed_in": "Raman", "gruneisen_parameter": 0.78, "slope_cm-1_per_GPa": 3.0, "kinetic_energy_and_motion": "F 81%, Cu 18%"}, {"frequency_cm-1": 235, "symmetry": "Bg", "allowed_in": "Raman", "gruneisen_parameter": 0.78, "slope_cm-1_per_GPa": 3.1, "kinetic_energy_and_motion": "F 86%"}, {"frequency_cm-1": 239, "symmetry": "Bg", "allowed_in": "Raman", "gruneisen_parameter": 0.72, "slope_cm-1_per_GPa": 2.9, "kinetic_energy_and_motion": "F 84%"}, {"frequency_cm-1": 241, "symmetry": "Bu", "allowed_in": "infrared", "gruneisen_parameter": 0.79, "slope_cm-1_per_GPa": 3.2, "kinetic_energy_and_motion": "F 84%, Cu 16%"}, {"frequency_cm-1": 246, "symmetry": "Bg", "allowed_in": "Raman", "gruneisen_parameter": 0.5, "slope_cm-1_per_GPa": 2.1, "kinetic_energy_and_motion": "F 85%"}, {"frequency_cm-1": 249, "symmetry": "Au", "allowed_in": "infrared", "gruneisen_parameter": 0.87, "slope_cm-1_per_GPa": 3.6, "kinetic_energy_and_motion": "F 91%"}, {"frequency_cm-1": 252, "symmetry": "Bu", "allowed_in": "infrared", "gruneisen_parameter": 0.54, "slope_cm-1_per_GPa": 2.3, "kinetic_energy_and_motion": "F 85%"}, {"frequency_cm-1": 257, "symmetry": "Bu", "allowed_in": "infrared", "gruneisen_parameter": 0.34, "slope_cm-1_per_GPa": 1.5, "kinetic_energy_and_motion": "F 78%, Cu 21%"}, {"frequency_cm-1": 258, "symmetry": "Bg", "allowed_in": "Raman", "gruneisen_parameter": 0.45, "slope_cm-1_per_GPa": 1.9, "kinetic_energy_and_motion": "F 92%"}, {"frequency_cm-1": 263, "symmetry": "Au", "allowed_in": "infrared", "gruneisen_parameter": 0.47, "slope_cm-1_per_GPa": 2.1, "kinetic_energy_and_motion": "F 70%, Cu 29%"}, {"frequency_cm-1": 264, "symmetry": "Ag", "allowed_in": "Raman", "gruneisen_parameter": 0.58, "slope_cm-1_per_GPa": 2.5, "kinetic_energy_and_motion": "F 77%, Cu 22%"}, {"frequency_cm-1": 266, "symmetry": "Bg", "allowed_in": "Raman", "gruneisen_parameter": 0.51, "slope_cm-1_per_GPa": 2.3, "kinetic_energy_and_motion": "F 81%, Cu 16%"}, {"frequency_cm-1": 267, "symmetry": "Ag", "allowed_in": "Raman", "gruneisen_parameter": 0.58, "slope_cm-1_per_GPa": 2.6, "kinetic_energy_and_motion": "F 81%, Cu 17%"}, {"frequency_cm-1": 274, "symmetry": "Au", "allowed_in": "infrared", "gruneisen_parameter": 1.16, "slope_cm-1_per_GPa": 5.3, "kinetic_energy_and_motion": "F 91%"}, {"frequency_cm-1": 278, "symmetry": "Bu", "allowed_in": "infrared", "gruneisen_parameter": 0.68, "slope_cm-1_per_GPa": 3.2, "kinetic_energy_and_motion": "F 95%"}, {"frequency_cm-1": 279, "symmetry": "Ag", "allowed_in": "Raman", "gruneisen_parameter": 1.66, "slope_cm-1_per_GPa": 7.7, "kinetic_energy_and_motion": "F 92%"}, {"frequency_cm-1": 279, "symmetry": "Bg", "allowed_in": "Raman", "gruneisen_parameter": 1.25, "slope_cm-1_per_GPa": 5.8, "kinetic_energy_and_motion": "F 86%"}, {"frequency_cm-1": 288, "symmetry": "Ag", "allowed_in": "Raman", "gruneisen_parameter": 0.84, "slope_cm-1_per_GPa": 4.0, "kinetic_energy_and_motion": "F 88%"}, {"frequency_cm-1": 290, "symmetry": "Au", "allowed_in": "infrared", "gruneisen_parameter": 0.96, "slope_cm-1_per_GPa": 4.7, "kinetic_energy_and_motion": "F 91%"}, {"frequency_cm-1": 292, "symmetry": "Bu", "allowed_in": "infrared", "gruneisen_parameter": 0.89, "slope_cm-1_per_GPa": 4.3, "kinetic_energy_and_motion": "F 84%, Cu 16%"}, {"frequency_cm-1": 294, "symmetry": "Au", "allowed_in": "infrared", "gruneisen_parameter": 1.21, "slope_cm-1_per_GPa": 5.9, "kinetic_energy_and_motion": "F 90%"}, {"frequency_cm-1": 300, "symmetry": "Ag", "allowed_in": "Raman", "gruneisen_parameter": 0.91, "slope_cm-1_per_GPa": 4.6, "kinetic_energy_and_motion": "F 88%"}, {"frequency_cm-1": 300, "symmetry": "Bg", "allowed_in": "Raman", "gruneisen_parameter": 0.77, "slope_cm-1_per_GPa": 3.9, "kinetic_energy_and_motion": "F 86%"}, {"frequency_cm-1": 306, "symmetry": "Au", "allowed_in": "infrared", "gruneisen_parameter": 0.28, "slope_cm-1_per_GPa": 1.4, "kinetic_energy_and_motion": "F 84%, Cu 15%"}, {"frequency_cm-1": 307, "symmetry": "Ag", "allowed_in": "Raman", "gruneisen_parameter": 0.65, "slope_cm-1_per_GPa": 3.3, "kinetic_energy_and_motion": "F 91%"}, {"frequency_cm-1": 310, "symmetry": "Bu", "allowed_in": "infrared", "gruneisen_parameter": 1.47, "slope_cm-1_per_GPa": 7.6, "kinetic_energy_and_motion": "F 89%"}, {"frequency_cm-1": 326, "symmetry": "Bg", "allowed_in": "Raman", "gruneisen_parameter": 1.16, "slope_cm-1_per_GPa": 6.3, "kinetic_energy_and_motion": "F 85%"}, {"frequency_cm-1": 330, "symmetry": "Bg", "allowed_in": "Raman", "gruneisen_parameter": 0.42, "slope_cm-1_per_GPa": 2.3, "kinetic_energy_and_motion": "F 83%, Cu 17%"}, {"frequency_cm-1": 332, "symmetry": "Ag", "allowed_in": "Raman", "gruneisen_parameter": 0.73, "slope_cm-1_per_GPa": 4.0, "kinetic_energy_and_motion": "F 88%; stretches Cu–F"}, {"frequency_cm-1": 335, "symmetry": "Au", "allowed_in": "infrared", "gruneisen_parameter": 0.93, "slope_cm-1_per_GPa": 5.2, "kinetic_energy_and_motion": "F 91%"}, {"frequency_cm-1": 335, "symmetry": "Bu", "allowed_in": "infrared", "gruneisen_parameter": 0.72, "slope_cm-1_per_GPa": 4.0, "kinetic_energy_and_motion": "F 89%; stretches Cu–F"}, {"frequency_cm-1": 361, "symmetry": "Ag", "allowed_in": "Raman", "gruneisen_parameter": 0.8, "slope_cm-1_per_GPa": 4.8, "kinetic_energy_and_motion": "F 89%; stretches Cu–F"}, {"frequency_cm-1": 373, "symmetry": "Au", "allowed_in": "infrared", "gruneisen_parameter": 0.58, "slope_cm-1_per_GPa": 3.6, "kinetic_energy_and_motion": "F 87%; stretches Cu–F"}, {"frequency_cm-1": 376, "symmetry": "Bu", "allowed_in": "infrared", "gruneisen_parameter": 0.39, "slope_cm-1_per_GPa": 2.5, "kinetic_energy_and_motion": "F 80%, Cu 20%; stretches Cu–F"}, {"frequency_cm-1": 386, "symmetry": "Bg", "allowed_in": "Raman", "gruneisen_parameter": 0.64, "slope_cm-1_per_GPa": 4.1, "kinetic_energy_and_motion": "F 80%, Cu 20%; stretches Cu–F"}, {"frequency_cm-1": 419, "symmetry": "Bu", "allowed_in": "infrared", "gruneisen_parameter": 0.56, "slope_cm-1_per_GPa": 3.9, "kinetic_energy_and_motion": "F 62%, Cu 38%; stretches Cu–F"}, {"frequency_cm-1": 423, "symmetry": "Bg", "allowed_in": "Raman", "gruneisen_parameter": 0.67, "slope_cm-1_per_GPa": 4.7, "kinetic_energy_and_motion": "F 65%, Cu 35%; stretches Cu–F"}, {"frequency_cm-1": 423, "symmetry": "Ag", "allowed_in": "Raman", "gruneisen_parameter": 0.77, "slope_cm-1_per_GPa": 5.4, "kinetic_energy_and_motion": "F 71%, Cu 29%; stretches Cu–F"}, {"frequency_cm-1": 431, "symmetry": "Bg", "allowed_in": "Raman", "gruneisen_parameter": 0.77, "slope_cm-1_per_GPa": 5.5, "kinetic_energy_and_motion": "F 67%, Cu 33%; stretches Cu–F"}, {"frequency_cm-1": 436, "symmetry": "Bu", "allowed_in": "infrared", "gruneisen_parameter": 0.89, "slope_cm-1_per_GPa": 6.5, "kinetic_energy_and_motion": "F 63%, Cu 37%; stretches Cu–F"}, {"frequency_cm-1": 437, "symmetry": "Au", "allowed_in": "infrared", "gruneisen_parameter": 0.56, "slope_cm-1_per_GPa": 4.1, "kinetic_energy_and_motion": "F 86%; stretches Cu–F"}, {"frequency_cm-1": 441, "symmetry": "Ag", "allowed_in": "Raman", "gruneisen_parameter": 0.49, "slope_cm-1_per_GPa": 3.6, "kinetic_energy_and_motion": "F 80%, Cu 20%; stretches Cu–F"}, {"frequency_cm-1": 444, "symmetry": "Au", "allowed_in": "infrared", "gruneisen_parameter": 0.54, "slope_cm-1_per_GPa": 4.0, "kinetic_energy_and_motion": "F 74%, Cu 25%; stretches Cu–F"}, {"frequency_cm-1": 452, "symmetry": "Bu", "allowed_in": "infrared", "gruneisen_parameter": 0.51, "slope_cm-1_per_GPa": 3.9, "kinetic_energy_and_motion": "F 83%, Cu 17%; stretches Cu–F"}, {"frequency_cm-1": 455, "symmetry": "Au", "allowed_in": "infrared", "gruneisen_parameter": 0.68, "slope_cm-1_per_GPa": 5.2, "kinetic_energy_and_motion": "F 75%, Cu 25%; stretches Cu–F"}, {"frequency_cm-1": 457, "symmetry": "Bg", "allowed_in": "Raman", "gruneisen_parameter": 0.57, "slope_cm-1_per_GPa": 4.4, "kinetic_energy_and_motion": "F 84%, Cu 16%; stretches Cu–F"}, {"frequency_cm-1": 462, "symmetry": "Ag", "allowed_in": "Raman", "gruneisen_parameter": 0.72, "slope_cm-1_per_GPa": 5.5, "kinetic_energy_and_motion": "F 76%, Cu 24%; stretches Cu–F"}, {"frequency_cm-1": 482, "symmetry": "Bg", "allowed_in": "Raman", "gruneisen_parameter": 0.55, "slope_cm-1_per_GPa": 4.4, "kinetic_energy_and_motion": "F 77%, Cu 23%; stretches Cu–F"}, {"frequency_cm-1": 485, "symmetry": "Ag", "allowed_in": "Raman", "gruneisen_parameter": 0.57, "slope_cm-1_per_GPa": 4.7, "kinetic_energy_and_motion": "F 85%; stretches Cu–F"}, {"frequency_cm-1": 488, "symmetry": "Bu", "allowed_in": "infrared", "gruneisen_parameter": 0.7, "slope_cm-1_per_GPa": 5.7, "kinetic_energy_and_motion": "F 82%, Cu 17%; stretches Cu–F"}, {"frequency_cm-1": 491, "symmetry": "Au", "allowed_in": "infrared", "gruneisen_parameter": 0.81, "slope_cm-1_per_GPa": 6.7, "kinetic_energy_and_motion": "F 78%, Cu 22%; stretches Cu–F"}, {"frequency_cm-1": 500, "symmetry": "Bu", "allowed_in": "infrared", "gruneisen_parameter": 0.54, "slope_cm-1_per_GPa": 4.5, "kinetic_energy_and_motion": "F 81%, Cu 19%; stretches Cu–F"}, {"frequency_cm-1": 504, "symmetry": "Bg", "allowed_in": "Raman", "gruneisen_parameter": 0.72, "slope_cm-1_per_GPa": 6.1, "kinetic_energy_and_motion": "F 84%, Cu 16%; stretches Cu–F"}, {"frequency_cm-1": 511, "symmetry": "Ag", "allowed_in": "Raman", "gruneisen_parameter": 0.7, "slope_cm-1_per_GPa": 6.0, "kinetic_energy_and_motion": "F 85%; stretches Cu–F"}, {"frequency_cm-1": 511, "symmetry": "Au", "allowed_in": "infrared", "gruneisen_parameter": 0.55, "slope_cm-1_per_GPa": 4.7, "kinetic_energy_and_motion": "F 81%, Cu 19%; stretches Cu–F"}, {"frequency_cm-1": 525, "symmetry": "Ag", "allowed_in": "Raman", "gruneisen_parameter": 0.7, "slope_cm-1_per_GPa": 6.2, "kinetic_energy_and_motion": "F 91%; stretches Cu–F"}, {"frequency_cm-1": 532, "symmetry": "Au", "allowed_in": "infrared", "gruneisen_parameter": 0.68, "slope_cm-1_per_GPa": 6.0, "kinetic_energy_and_motion": "F 92%; stretches Cu–F"}, {"frequency_cm-1": 547, "symmetry": "Bu", "allowed_in": "infrared", "gruneisen_parameter": 0.89, "slope_cm-1_per_GPa": 8.1, "kinetic_energy_and_motion": "F 79%, Cu 21%; stretches Cu–F"}, {"frequency_cm-1": 551, "symmetry": "Bg", "allowed_in": "Raman", "gruneisen_parameter": 0.92, "slope_cm-1_per_GPa": 8.4, "kinetic_energy_and_motion": "F 79%, Cu 21%; stretches Cu–F"}], "bulk_modulus_GPa": 60, "percent_change_of_axes_for_1_percent_of_volume": {"a": 0.44, "b": 0.07, "c": 0.46}}, "ground_state": {"method": "r²SCAN", "program": "dft", "energy_above_hull_meV_per_atom": 0, "magnetic_order": "antiferromagnetic"}, "notes_on_the_results": {"notes": ["The lowest frequency is too near zero to tell whether the crystal would distort, since for such a vibration a real one under 47 cm⁻¹ can't be told from an imaginary one.", "Its harmonic spectrum, by frozen waves, has a mode of 27i cm⁻¹ at q = (1, 0, 1/2), so the crystal may distort at 0 K, and all of this is for the undistorted structure.", "The remaining notes are on the crystal's structure and ground state.", "Without a U, the gap in r²SCAN of a compound with moments on an open d shell can be several times too narrow."]}, "run_times": {"this_property": ["r²SCAN relaxation in a fixed cell, 7 runs (42 atoms, 72 k-points, spin-polarised): from 92 s (2 steps) to 4.2 min (6 steps) on 16 vCPUs (AMD EPYC), summing to 19 min.", "r²SCAN finite-difference Γ-point phonons with their ground state, 3 runs (42 atoms, 45 k-points, spin-polarised): 1.8 to 2.2 h each on 16 vCPUs (Intel Xeon), summing to 6.0 h.", "Together these used 101 vCPU-hours."]}}